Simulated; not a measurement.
{"series": "A free film of a compound in the phase rock salt (Fm-3m) with (100) faces, 8 layers of cations thick, at its crystal's own lattice, bare", "what_changes": "the compound", "about": "These values are gathered from the members' own records, and the series may have further members that aren't given here. A pair of members is compared in the methods that have both. The methods disagree on it if two put it in opposite orders, each by more than any stated margin, and it's otherwise too close to tell if one is within that margin. Signs are counted likewise. A percentage is null where the mean size is within the margin. Agreement between methods doesn't show that they're right.", "quantities": [{"quantity": "the mean surface energy of its two faces, in J/m²", "methods_and_checks": ["Single points, in VASP unless another code is named, on r²SCAN+rVV10 structures that the learned potential PET-MAD searched, at 0 K with static nuclei. One-shot HSE06 is HSE06's energy and levels on r²SCAN+rVV10's orbitals, without self-consistency. r²SCAN+rVV10's bare surface energies, as means over Wulff shapes, against 17 measured on oxides, nearly all by calorimetry on powders: 28% off on average (our mark is 25%), and 7 are too large in size; the changes between them are 79% off (mark 50%), and 37 of 49 go the right way. This missed our marks. The measurements disagree too: monoclinic ZrO2 has 3.45 J/m² by its heat of solution (Radha et al., 2009), and 1.93 by that of adsorbing water (Drazin and Castro, 2015). r²SCAN+rVV10's shifts of the outer atoms, against 18 from diffraction on TiO2, Al2O3, MgO and ZnO: 64% off on average (our mark is 40%), and 12 are too large in size; 16 of 18 have the right sign. This missed our marks. A search with twice the effort, from another seed, found a lower form, by over 0.02 J/m², in 0 of 40 bare films that keep their phase. The largest gain was 0.00 J/m², or 0% of their mean surface energy. The records give the forms so found, but a film with no such start may have missed as much."], "members": [{"member": "AlN", "r²SCAN+rVV10": 1.813, "r²SCAN": 1.54, "PBEsol": 1.512, "LDA": 1.708, "one-shot HSE06": 1.488, "HSE06": 1.488}, {"member": "GaN", "r²SCAN+rVV10": 1.402, "r²SCAN": 1.093, "PBEsol": 1.047, "LDA": 1.251, "one-shot HSE06": 1.024}, {"member": "ZnO", "r²SCAN+rVV10": 1.083, "r²SCAN": 0.823, "PBEsol": 0.736, "LDA": 0.968, "one-shot HSE06": 0.656}, {"member": "MgO", "r²SCAN+rVV10": 1.284, "r²SCAN": 1.097, "PBEsol": 1.001, "LDA": 1.194, "one-shot HSE06": 0.98}], "agreement": {"margin": 0.02, "all methods": {"on_each_member's_sign": {"agree": 4, "disagree": 0}, "on_each_pair's_order": {"agree": 5, "disagree": 0, "too_close_to_tell": 1}}, "r²SCAN against r²SCAN+rVV10": {"on_each_member's_sign": {"agree": 4, "disagree": 0}, "on_each_pair's_order": {"agree": 5, "disagree": 0, "too_close_to_tell": 1}, "mean_difference": -0.257, "mean_absolute_difference_as_percent_of_the_mean_size": 18.4, "mean_absolute_difference_in_changes_between_members_as_percent_of_their_mean_size": 16.4}, "PBEsol against r²SCAN+rVV10": {"on_each_member's_sign": {"agree": 4, "disagree": 0}, "on_each_pair's_order": {"agree": 6, "disagree": 0}, "mean_difference": -0.322, "mean_absolute_difference_as_percent_of_the_mean_size": 23.0, "mean_absolute_difference_in_changes_between_members_as_percent_of_their_mean_size": 11.4}, "LDA against r²SCAN+rVV10": {"on_each_member's_sign": {"agree": 4, "disagree": 0}, "on_each_pair's_order": {"agree": 6, "disagree": 0}, "mean_difference": -0.115, "mean_absolute_difference_as_percent_of_the_mean_size": 8.3, "mean_absolute_difference_in_changes_between_members_as_percent_of_their_mean_size": 8.4}, "one-shot HSE06 against r²SCAN+rVV10": {"on_each_member's_sign": {"agree": 4, "disagree": 0}, "on_each_pair's_order": {"agree": 6, "disagree": 0}, "mean_difference": -0.358, "mean_absolute_difference_as_percent_of_the_mean_size": 25.7, "mean_absolute_difference_in_changes_between_members_as_percent_of_their_mean_size": 18.3}}}, {"quantity": "the film's energy over the compound's usual crystal, in meV per cation", "methods_and_checks": ["Single points, in VASP unless another code is named, on r²SCAN+rVV10 structures that the learned potential PET-MAD searched, at 0 K with static nuclei. One-shot HSE06 is HSE06's energy and levels on r²SCAN+rVV10's orbitals, without self-consistency. r²SCAN+rVV10's bare surface energies, as means over Wulff shapes, against 17 measured on oxides, nearly all by calorimetry on powders: 28% off on average (our mark is 25%), and 7 are too large in size; the changes between them are 79% off (mark 50%), and 37 of 49 go the right way. This missed our marks. The measurements disagree too: monoclinic ZrO2 has 3.45 J/m² by its heat of solution (Radha et al., 2009), and 1.93 by that of adsorbing water (Drazin and Castro, 2015). r²SCAN+rVV10's shifts of the outer atoms, against 18 from diffraction on TiO2, Al2O3, MgO and ZnO: 64% off on average (our mark is 40%), and 12 are too large in size; 16 of 18 have the right sign. This missed our marks. A search with twice the effort, from another seed, found a lower form, by over 0.02 J/m², in 0 of 40 bare films that keep their phase. The largest gain was 0.00 J/m², or 0% of their mean surface energy. The records give the forms so found, but a film with no such start may have missed as much."], "members": [{"member": "AlN", "r²SCAN+rVV10": 518.9, "r²SCAN": 526.1, "PBEsol": 398.8, "LDA": 404.5, "one-shot HSE06": 502.9, "HSE06": 501.8}, {"member": "GaN", "r²SCAN+rVV10": 1062.4, "r²SCAN": 1081.1, "PBEsol": 1018.5, "LDA": 1046.1, "one-shot HSE06": 1113.8}, {"member": "ZnO", "r²SCAN+rVV10": 301.3, "r²SCAN": 319.9, "PBEsol": 330.7, "LDA": 353.6, "one-shot HSE06": 349.6}, {"member": "MgO", "r²SCAN+rVV10": 175.6, "r²SCAN": 150.0, "PBEsol": 136.8, "LDA": 163.2, "one-shot HSE06": 134.1}], "agreement": {"margin": 3.0, "all methods": {"on_each_member's_sign": {"agree": 4, "disagree": 0}, "on_each_pair's_order": {"agree": 6, "disagree": 0}}, "r²SCAN against r²SCAN+rVV10": {"on_each_member's_sign": {"agree": 4, "disagree": 0}, "on_each_pair's_order": {"agree": 6, "disagree": 0}, "mean_difference": 4.72, "mean_absolute_difference_as_percent_of_the_mean_size": 3.4, "mean_absolute_difference_in_changes_between_members_as_percent_of_their_mean_size": 5.0}, "PBEsol against r²SCAN+rVV10": {"on_each_member's_sign": {"agree": 4, "disagree": 0}, "on_each_pair's_order": {"agree": 6, "disagree": 0}, "mean_difference": -43.4, "mean_absolute_difference_as_percent_of_the_mean_size": 11.3, "mean_absolute_difference_in_changes_between_members_as_percent_of_their_mean_size": 15.8}, "LDA against r²SCAN+rVV10": {"on_each_member's_sign": {"agree": 4, "disagree": 0}, "on_each_pair's_order": {"agree": 6, "disagree": 0}, "mean_difference": -22.7, "mean_absolute_difference_as_percent_of_the_mean_size": 9.5, "mean_absolute_difference_in_changes_between_members_as_percent_of_their_mean_size": 17.5}, "one-shot HSE06 against r²SCAN+rVV10": {"on_each_member's_sign": {"agree": 4, "disagree": 0}, "on_each_pair's_order": {"agree": 6, "disagree": 0}, "mean_difference": 10.5, "mean_absolute_difference_as_percent_of_the_mean_size": 7.6, "mean_absolute_difference_in_changes_between_members_as_percent_of_their_mean_size": 11.9}}}, {"quantity": "the film's gap, in eV", "methods_and_checks": ["Single points, in VASP unless another code is named, on r²SCAN+rVV10 structures that the learned potential PET-MAD searched, at 0 K with static nuclei. One-shot HSE06 is HSE06's energy and levels on r²SCAN+rVV10's orbitals, without self-consistency. The crystals' ionisation energies in HSE06, one-shot or self-consistent, against 9 from photoemission on oxides and GaN: 7% off on average (our mark is 10%), and 3 are too large in size; the changes between them are 71% off (mark 50%), and 24 of 27 go the right way. This missed our marks. A search with twice the effort, from another seed, found a lower form, by over 0.02 J/m², in 0 of 40 bare films that keep their phase. The largest gain was 0.00 J/m², or 0% of their mean surface energy. The records give the forms so found, but a film with no such start may have missed as much. One-shot gaps are wider than self-consistent ones by 10% in TiO2, 32% in CeO2, and within 5% of them in our other compounds that had both."], "members": [{"member": "AlN", "r²SCAN+rVV10": 3.79, "one-shot HSE06": 4.42, "HSE06": 4.34}, {"member": "GaN", "r²SCAN+rVV10": 0.59, "one-shot HSE06": 1.29}, {"member": "ZnO", "r²SCAN+rVV10": 1.4, "one-shot HSE06": 2.57}, {"member": "MgO", "r²SCAN+rVV10": 4.27, "one-shot HSE06": 5.1}], "agreement": {"margin": 0.05, "all methods": {"on_each_member's_sign": {"agree": 4, "disagree": 0}, "on_each_pair's_order": {"agree": 6, "disagree": 0}}, "one-shot HSE06 against r²SCAN+rVV10": {"on_each_member's_sign": {"agree": 4, "disagree": 0}, "on_each_pair's_order": {"agree": 6, "disagree": 0}, "mean_difference": 0.833, "mean_absolute_difference_as_percent_of_the_mean_size": 33.1, "mean_absolute_difference_in_changes_between_members_as_percent_of_their_mean_size": 13.0}}}, {"quantity": "the crystal's ionisation energy through the film's faces, as their mean, in eV", "methods_and_checks": ["Single points, in VASP unless another code is named, on r²SCAN+rVV10 structures that the learned potential PET-MAD searched, at 0 K with static nuclei. One-shot HSE06 is HSE06's energy and levels on r²SCAN+rVV10's orbitals, without self-consistency. The crystals' ionisation energies in HSE06, one-shot or self-consistent, against 9 from photoemission on oxides and GaN: 7% off on average (our mark is 10%), and 3 are too large in size; the changes between them are 71% off (mark 50%), and 24 of 27 go the right way. This missed our marks. A search with twice the effort, from another seed, found a lower form, by over 0.02 J/m², in 0 of 40 bare films that keep their phase. The largest gain was 0.00 J/m², or 0% of their mean surface energy. The records give the forms so found, but a film with no such start may have missed as much. One-shot gaps are wider than self-consistent ones by 10% in TiO2, 32% in CeO2, and within 5% of them in our other compounds that had both."], "members": [{"member": "AlN", "r²SCAN+rVV10": 4.84, "one-shot HSE06": 5.39, "HSE06": 5.25}, {"member": "GaN", "r²SCAN+rVV10": 4.88, "one-shot HSE06": 5.35}, {"member": "ZnO", "r²SCAN+rVV10": 5.31, "one-shot HSE06": 6.33}, {"member": "MgO", "r²SCAN+rVV10": 5.46, "one-shot HSE06": 6.24}], "agreement": {"margin": 0.05, "all methods": {"on_each_member's_sign": {"agree": 4, "disagree": 0}, "on_each_pair's_order": {"agree": 4, "disagree": 1, "too_close_to_tell": 1}}, "one-shot HSE06 against r²SCAN+rVV10": {"on_each_member's_sign": {"agree": 4, "disagree": 0}, "on_each_pair's_order": {"agree": 4, "disagree": 1, "too_close_to_tell": 1}, "mean_difference": 0.705, "mean_absolute_difference_as_percent_of_the_mean_size": 13.8, "mean_absolute_difference_in_changes_between_members_as_percent_of_their_mean_size": 82.1}}}, {"quantity": "the mean surface stress, in N/m", "methods_and_checks": ["Single points, in VASP unless another code is named, on r²SCAN+rVV10 structures that the learned potential PET-MAD searched, at 0 K with static nuclei. One-shot HSE06 is HSE06's energy and levels on r²SCAN+rVV10's orbitals, without self-consistency. It hasn't been checked against measurements. A search with twice the effort, from another seed, found a lower form, by over 0.02 J/m², in 0 of 40 bare films that keep their phase. The largest gain was 0.00 J/m², or 0% of their mean surface energy. The records give the forms so found, but a film with no such start may have missed as much."], "members": [{"member": "AlN", "r²SCAN+rVV10": 6.13}, {"member": "GaN", "r²SCAN+rVV10": 4.14}, {"member": "ZnO", "r²SCAN+rVV10": 4.27}, {"member": "MgO", "r²SCAN+rVV10": 3.45}]}]}